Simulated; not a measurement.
{"formula": "MnFeRh6", "space_group": "P4/mmm", "property": "relaxed structure and formation energy", "method": {"name": "r²SCAN", "program": "dft", "known_error": "On magnetic metals in our tests, it missed measured formation enthalpies by 0.08 eV per atom and volumes by 2% on average. Its competing phases and elements may have used any of our builds. Put on one zero, their energies agreed within 0.13 meV per atom in nine of ten, but about one magnetic run in fifty ended in another state."}, "notes": ["A learned potential took the relaxation's first steps, and DFT finished it. No distortion of lower symmetry was looked for, except any that an order of spins or orbitals brings, so the crystal may be unstable against one.", "The hull is built from a list of measured and predicted phases of these elements, in the same method. Most of those were relaxed by a learned potential and then loosely by DFT, which in a few left the potential's cell as it was.", "In our tests the cohesive energies of 22 transition metals missed by 0.4 eV per atom on average, and a compound carries its elements' errors in proportion.", "The states at the Fermi level are averaged over about 0.1 eV.", "A label such as Rh1 counts that element's sites, in the structure's order.", "The formation energy is relative to antiferromagnetic δ-Mn (lower in r²SCAN than its usual form), ferromagnetic bcc Fe and fcc Rh.", "Our list of phases has no other structure of this formula, so none was compared.", "r²SCAN puts the magnetic metals Cr, Fe and Co too low in energy beside many of their compounds, so one that has been made can seem unstable, most of all where that element is among its competing phases. In our tests, the formation energies of CoSb, Co₂P, Zr₂Co, HfCo₂, FeGe, FeSi and Cr₃Si lay about 0.1 to 0.2 eV per atom above measured ones, but those of Pt's alloys with Cr or Fe (CrPt₃, FePt, FePt₃ and Fe₃Pt) lay about as far below.", "r²SCAN can give a metal moments that are too large, or that the real one lacks, and can choose the wrong order."], "structure": {"cell": {"a": 3.786, "c": 7.584}, "sites": [["Mn", "1a", 0, 0, 0], ["Fe", "1b", 0, 0, 0.5], ["Rh", "1c", 0.5, 0.5, 0], ["Rh", "1d", 0.5, 0.5, 0.5], ["Rh", "4i", 0, 0.5, 0.253]], "relaxed_in": "r²SCAN", "before_relaxation": {"source": "a calculated one from the Alexandria database", "space_group": "P4/mmm", "cell": {"a": 3.808, "c": 7.61}, "sites": [["Mn", "1a", 0, 0, 0], ["Fe", "1b", 0, 0, 0.5], ["Rh", "1c", 0.5, 0.5, 0], ["Rh", "1d", 0.5, 0.5, 0.5], ["Rh", "4i", 0, 0.5, 0.2509]]}}, "values": {"formation_energy_eV_per_atom": -0.17, "energy_above_hull_meV_per_atom": 20, "cohesive_energy_eV_per_atom": 5.24, "band_gap_eV": 0.0, "states_at_fermi_level_per_eV_per_atom": 0.88, "unenhanced_sommerfeld_coefficient_mJ_per_K2_per_mol_of_atoms": 2.06, "density_g_per_cm3": 11.12, "volume_Å3_per_atom": 13.59, "magnetic_order": "ferrimagnetic", "kind_of_order_is_decided_in_this_method": true, "net_moment_μB_per_formula_unit": 0.54, "dimensions_of_bonding": 3, "is_polar": false, "nearest_neighbours_Å": {"Fe–Rh": 2.66, "Rh–Rh": 2.66, "Mn–Rh": 2.68}, "neighbours": {"Mn": "12 Rh (4 at 2.68 and 8 at 2.70 Å) [cuboctahedron]", "Fe": "12 Rh (8 at 2.66 and 4 at 2.68 Å) [cuboctahedron]", "Rh1": "4 Mn at 2.68 Å and 8 Rh at 2.70 Å [cuboctahedron]", "Rh2": "8 Rh at 2.66 Å and 4 Fe at 2.68 Å [cuboctahedron]", "Rh3": "2 Fe at 2.66 Å, 8 Rh (2 at 2.66, 4 at 2.68 and 2 at 2.70 Å) and 2 Mn at 2.70 Å [cuboctahedron]"}, "shortest_distances_of_other_pairs_Å": {"Mn–Mn": 3.79, "Fe–Fe": 3.79, "Mn–Fe": 3.79}, "lowest_mixture_of_other_formulas": [{"formula": "MnRh7", "space_group": "Fm-3m", "share_of_atoms": 0.556, "formation_energy_eV_per_atom": -0.129, "structure_is_by_analogy": true}, {"formula": "MnFe2Rh3", "space_group": "P4/mmm", "share_of_atoms": 0.333, "formation_energy_eV_per_atom": -0.331, "structure_is_by_analogy": true}, {"formula": "FeRh7", "space_group": "Fm-3m", "share_of_atoms": 0.111, "formation_energy_eV_per_atom": -0.065, "structure_is_from": "Alexandria"}], "energy_above_that_mixture_meV_per_atom": 20}, "run_times": {"relaxation_and_ground_state": ["The learned potential PET-OMat, first guess at the structure, which DFT may not use (8 atoms): 8 s on 4 vCPUs (Intel Xeon).", "r²SCAN single point, 13 runs (spin-polarised): from 11 s (8 atoms, 294 k-points, light settings) to 42 s (16 atoms, 196 k-points, light settings) on 4 vCPUs (AMD EPYC), summing to 4.2 min.", "r²SCAN single point, 5 runs (spin-polarised, light settings): from 14 s (16 atoms, 192 k-points) to 24 s (32 atoms, 100 k-points) on 16 vCPUs (AMD EPYC), summing to 87 s.", "r²SCAN relaxation, 3 runs (8 atoms, spin-polarised): from 10 s (384 k-points, 5 steps) to 13 s (810 k-points, 4 steps) on 16 vCPUs (AMD EPYC), summing to 34 s.", "r²SCAN single point with band energies (8 atoms, 810 k-points, bands at 175 k-points, spin-polarised): 15 s on 16 vCPUs (AMD EPYC).", "Together these used 54 vCPU-minutes."]}}